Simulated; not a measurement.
{"formula": "CoF2", "space_group": "Pnma", "property": "magnetic ordering temperature, exchange couplings and magnons", "method": {"name": "r²SCAN+U (U = 2.3 eV on Co) fit to collinear orders' energies, with a classical Monte Carlo", "program": "The DFT code and UppASD 6.0.2", "known_error": "On oxides and fluorides with a U it was mostly too low, and came within a quarter of the measured ordering temperature for 7 of 9 in our first test but only 1 of 11 in a second, where it gave 0.1 to 2 times the measured one, and it was far too high for a ferromagnetic iodide."}, "notes": ["These values belong to the calculated collinear order, which may well not be the real one, and another order would have others.", "The couplings are from the energies of collinear orders, with the relaxed crystal held. 32 runs were made, in cells of up to 36 atoms. The k-meshes have 72 to 216 points.", "The magnons are from linear spin-wave theory without anisotropy.", "The Curie–Weiss temperature is much rougher than an ordering temperature, and can have the wrong sign where couplings compete.", "A coupling's neighbours are the number of such pairs that an atom of its first site has, on average.", "With the same couplings, quantum spins S would have mean-field and Curie–Weiss temperatures (S + 1)/S times as large as these classical ones.", "With a U the couplings and magnons may still be too strong. Classical spins order too low, which can hide that in the temperature.", "The remaining notes are on the crystal's structure and ground state.", "In our tests on five chlorides and bromides, the gap in r²SCAN with a U was up to 1.5 eV too narrow. We have tested no fluoride, whose gap may be several eV too narrow.", "r²SCAN+U can choose the wrong magnetic order, or give one to a crystal that really has none."], "caution": "The crystal's structure or ground state is in some doubt; see the notes after the results.", "structure": {"cell": {"a": 9.873, "b": 3.186, "c": 4.593}, "sites": [["Co", "4c", 0.1308, 0.25, 0.0967], ["F", "4c", 0.2586, 0.25, 0.4391], ["F", "4c", 0.486, 0.25, 0.7254]], "relaxed_in": "r²SCAN+U (U = 2.3 eV on Co)", "starting_structure": "a calculated one from the Alexandria database"}, "values": {"neel_temperature_K": 19, "mean_field_temperature_K": 30, "curie_weiss_temperature_K": -27, "model_keeps_the_order": true, "magnon_bandwidth_meV": 5.5, "fastest_magnon_speed_km_per_s": 1.6, "slowest_magnon_speed_km_per_s": 1.0, "mean_spins_with_what_they_induce_μB": {"Co": 3.0}, "chief_couplings": [{"pair": "Co–Co", "distance_Å": 3.16, "neighbours": 2, "spins": "parallel", "J_meV": 0.36}, {"pair": "Co–Co", "distance_Å": 3.19, "neighbours": 2, "spins": "parallel", "J_meV": 0.0}, {"pair": "Co–Co", "distance_Å": 3.65, "neighbours": 4, "spins": "opposed", "J_meV": -1.79}, {"pair": "Co–Co", "distance_Å": 4.59, "neighbours": 2, "spins": "parallel", "J_meV": -0.01}, {"pair": "Co–Co", "distance_Å": 4.79, "neighbours": 2, "spins": "parallel", "J_meV": 0.0}, {"pair": "Co–Co", "distance_Å": 5.13, "neighbours": 2, "spins": "opposed", "J_meV": -0.05}, {"pair": "Co–Co", "distance_Å": 5.5, "neighbours": 2, "spins": "parallel", "J_meV": 0.0}, {"pair": "Co–Co", "distance_Å": 5.59, "neighbours": 4, "spins": "parallel", "J_meV": -0.05}, {"pair": "Co–Co", "distance_Å": 5.8, "neighbours": 4, "spins": "opposed", "J_meV": 0.01}, {"pair": "Co–Co", "distance_Å": 5.87, "neighbours": 2, "spins": "opposed", "J_meV": 0.02}, {"pair": "Co–Co", "distance_Å": 6.04, "neighbours": 4, "spins": "opposed", "J_meV": 0.0}, {"pair": "Co–Co", "distance_Å": 6.27, "neighbours": 2, "spins": "parallel", "J_meV": 0.0}, {"pair": "Co–Co", "distance_Å": 6.37, "neighbours": 2, "spins": "parallel", "J_meV": -0.05}, {"pair": "Co–Co", "distance_Å": 6.58, "neighbours": 2, "spins": "parallel", "J_meV": 0.0}, {"pair": "Co–Co", "distance_Å": 6.68, "neighbours": 4, "spins": "opposed", "J_meV": -0.02}]}, "measured": ["Measured on CoF2 (tetragonal, P42/mnm): Curie-Weiss temperature -50 K.", "Measured on CoF2 (rutile, P42/mnm): Curie-Weiss temperature -50 K (Curie-Weiss fit above about 50 K).", "Measured on CoF2 (tetragonal, P42/mnm): Néel temperature 38 K.", "Measured on CoF2 (rutile, P42/mnm): Néel temperature 37 K.", "Measured on CoF2 (P42/mnm): Néel temperature 37.7 K (specific heat anomaly)."], "ground_state": {"method": "r²SCAN+U", "program": "dft", "energy_above_hull_meV_per_atom": 42, "magnetic_order": "antiferromagnetic"}, "notes_on_the_results": {"notes": ["They are fitted to E = −Σ J e·e over pairs of unit vectors, so a positive J favours parallel spins. There are 16 couplings, out to 7.5 Å, which take in those of longer bonds. Of the couplings, 1 is too small to tell from none, and taken as none. The fit misses the energies by 0.00 meV per spin, where those energies span 7.9 meV per spin.", "All of one atom's couplings add up to: Co +7.69 meV. In such a sum each counts as positive where it favours this order. In the model, parallel spins lie 7.3 meV per spin above this order, with the structure held.", "In the model this order is stable against every small turn, so no spiral, canting or other order lies lower.", "The remaining notes are on the crystal's structure and ground state.", "The crystal's relaxation moved far from the starting structure.", "The crystal lies 42 meV per atom above another structure of this formula, a measured one (COD 2103614) in space group P4_2/mnm."]}, "run_times": {"this_property": ["r²SCAN+U single point, 32 runs (spin-polarised): from 10 s (12 atoms, 216 k-points) to 3.2 min (36 atoms, 72 k-points) on 16 vCPUs (Intel Xeon), summing to 29 min.", "UppASD, classical Heisenberg Monte Carlo temperature scan with the model's ground state and spin waves (4 spins and 80 couplings per cell, supercells of some thousands of spins): 23 s on 16 vCPUs (AMD EPYC).", "Together these used 7.8 vCPU-hours."]}}